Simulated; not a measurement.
{"formula": "C8H20N2O4", "space_group": "P-1", "property": "orbital make-up of the electronic states", "method": {"name": "r²SCAN+rVV10, with Löwdin's projections of the states", "program": "our DFT code", "known_error": "In our tests on 61 crystals, our DFT code and VASP agreed within 0.05 eV on a centre and 1 point on a share nine times in ten, but another choice of orbitals often changes a share by 10 to 60% of itself, and typically moves a centre by 0.1 eV, or by 0.3 for an early metal's d and 0.7 for a metal's p."}, "notes": ["Our DFT code projects the states on free atoms' orbitals, made orthogonal by Löwdin's method, and our own script averages over energy, so counts and shares are approximate.", "A shell's centre is the mean energy of the middle 80% of its filled states, over all its element's atoms, and its marks are the means around their 10% and 90% points. Its count includes its share of the bonds, so a formally empty shell has one too.", "Energies are from the valence-band top, and states are counted down to −12 eV. A shell may have gaps between its marks, so its centre is a mean and needn't be a level. Weight in a distant band can pull a mark far out, and the centre too.", "The shares of the highest filled and the lowest empty state are means over any states that are degenerate with them. Those within 0.3 eV can differ, since a flatter band nearby can outweigh that state.", "The rest of the states lies in shells that aren't named, such as most elements' outer s, or in no orbital, as between the atoms.", "The remaining notes are on the crystal's structure and ground state.", "In a crystal of molecules, the gap in r²SCAN+rVV10 was typically 35 to 45% narrower than by G₀W₀ in our tests."], "caution": "Some of these results are doubtful; see the notes after them.", "values": {"filled_shells": {"C 2p": {"electrons_per_atom": 2.8, "centre_eV": -4.44, "lower_mark_eV": -8.4, "upper_mark_eV": -2.4}, "H 1s": {"electrons_per_atom": 0.6, "centre_eV": -5.11, "lower_mark_eV": -10.1, "upper_mark_eV": -2.5}, "O 2p": {"electrons_per_atom": 4.8, "centre_eV": -2.85, "lower_mark_eV": -6.8, "upper_mark_eV": -0.3}, "N 2p": {"electrons_per_atom": 3.9, "centre_eV": -5.99, "lower_mark_eV": -9.4, "upper_mark_eV": -0.8}}, "shares_within_0.3_eV_of_the_valence_band_top_percent": {"O 2p": 77, "C 2p": 9, "N 2p": 6, "H 1s": 1, "the rest": 6}, "shares_within_0.3_eV_of_the_conduction_band_bottom_percent": {"C 2p": 46, "O 2p": 34, "N 2p": 13, "H 1s": 2, "the rest": 5}, "shares_of_the_highest_filled_state_percent": {"O 2p": 76, "C 2p": 10, "N 2p": 7, "H 1s": 1, "the rest": 6}, "shares_of_the_lowest_empty_state_percent": {"C 2p": 46, "O 2p": 33, "N 2p": 13, "H 1s": 2, "the rest": 6}}, "structure": {"cell": {"a": 7.145, "b": 8.961, "c": 9.196, "alpha": 103.2, "beta": 106.75, "gamma": 94.55}, "sites": [["C", "2i", -0.0054, 0.205, 0.0939], ["C", "2i", 0.0439, 0.5157, 0.8073], ["C", "2i", 0.0958, 0.3652, 0.1975], ["C", "2i", 0.3076, 0.7496, 0.5936], ["C", "2i", 0.4281, 0.2285, 0.9638], ["C", "2i", 0.4276, 0.294, 0.7115], ["C", "2i", 0.4497, 0.9056, 0.6708], ["C", "2i", 0.4767, 0.1792, 0.8107], ["H", "2i", 0.0326, 0.6013, 0.2578], ["H", "2i", 0.0514, 0.7929, 0.0294], ["H", "2i", 0.0623, 0.8716, 0.4032], ["H", "2i", 0.0691, 0.3179, 0.403], ["H", "2i", 0.117, 0.5157, 0.9293], ["H", "2i", 0.0944, 0.1197, 0.1073], ["H", "2i", 0.1358, 0.8325, 0.8762], ["H", "2i", 0.1585, 0.5449, 0.7567], ["H", "2i", 0.151, 0.9715, 0.3149], ["H", "2i", 0.2221, 0.4023, 0.1626], ["H", "2i", 0.2158, 0.0107, 0.6989], ["H", "2i", 0.2564, 0.462, 0.4405], ["H", "2i", 0.2804, 0.2772, 0.3659], ["H", "2i", 0.2706, 0.2361, 0.9373], ["H", "2i", 0.2689, 0.2983, 0.6771], ["H", "2i", 0.367, 0.8322, 0.1644], ["H", "2i", 0.462, 0.145, 0.0339], ["H", "2i", 0.4706, 0.2614, 0.6055], ["H", "2i", 0.4955, 0.5893, 0.222], ["H", "2i", 0.4866, 0.6584, 0.9659], ["O", "2i", 0.0279, 0.9138, 0.3117], ["O", "2i", 0.1259, 0.7576, 0.5451], ["O", "2i", 0.3713, 0.0894, 0.3153], ["O", "2i", 0.3878, 0.6309, 0.5873], ["N", "2i", 0.1816, 0.3558, 0.3632], ["N", "2i", 0.3666, 0.0251, 0.7226]], "relaxed_in": "r²SCAN+rVV10", "starting_structure": "a measured one from the Crystallography Open Database"}, "ground_state": {"method": "r²SCAN+rVV10", "program": "our DFT code", "energy_above_hull_meV_per_atom": 68, "magnetic_order": "none"}, "notes_on_the_results": {"notes": ["What a shell has below the lowest energy that is counted, as in the 2s bands of N, O and F, is left out, so its count can be short. That limit may run through a band here, so the marks and centres of H 1s may depend on it.", "The remaining notes are on the crystal's structure and ground state.", "Its volume ends 5% smaller than in the measured structure from which it began. The calculation leaves out thermal and zero-point expansion."]}, "run_times": {"this_property": ["Our DFT code, r²SCAN+rVV10 single point with density of states (68 atoms, 36 k-points, 392-point k-mesh for the density of states): 2.1 min on 16 vCPUs (AMD EPYC)."]}}